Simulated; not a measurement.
{"title": "Cl₂ breaking the Si–Si back bond of (*Si)₂SiBr₂, on Si(100)-(2×1), with one Br on each dimer atom (after 1 Br₂)", "sort": "cleavage of a back bond", "process": "chemical etching, by neutral molecules or atoms in a vacuum, with no ions, light or solvent", "equation": "(*Si)₂SiBr₂ + Cl₂(g) → (*Si)SiBr₂Cl + *SiCl", "notation": "A star marks an atom that is bound to the rest of the solid, a dot a dangling bond, and (g) one molecule or atom in the gas.", "surface": "Si(100)-(2×1), with one Br on each dimer atom. The surface had already been through (*Si)₂(*SiBr)SiBr + Br₂(g) → (*Si)₂SiBr₂ + *SiBr₂. Each earlier step gave the lowest such product that a search found, whatever its barrier. Br82 also leans on Si49, at 2.5 Å, which the site's formula leaves out.", "molecules": ["Cl₂, chlorine"], "series": [{"series": "A molecule breaks one of a surface atom's bonds (the proton's relay: none; the surface: Si(100)-(2×1), with one Br on each dimer atom; the site: 1; the bond: to *Si (a back bond); the atom's end groups: Br₂; the atom's bonds to the solid: 2; the earlier steps: 1 × Br₂)", "what_changes": "the etchant", "here": "Cl₂"}, {"series": "A molecule breaks one of a surface atom's bonds (the etchant: Cl₂; the proton's relay: none; the atom's end groups: Br₂; the atom's bonds to the solid: 2; the earlier steps: 1 × Br₂; the kind of bond: one to the solid)", "what_changes": "the surface and its site", "here": "Si(100)-(2×1), with one Br on each dimer atom; site 1; (*Si)₂SiBr₂; bond to *Si (a back bond)"}, {"series": "A molecule breaks one of a surface atom's bonds (the etchant: Cl₂; the proton's relay: none; the surface: Si(100)-(2×1), with one Br on each dimer atom; the site: 1; the atom's end groups at first: Br; the kind of bond: one to the solid; the earlier steps' gas: Br₂)", "what_changes": "the number of earlier steps on that atom", "here": "1, (*Si)₂SiBr₂, bond to *Si (a back bond)"}], "method": {"slab": "The slab was cut from the bulk crystal, with 7 atomic layers and an H-capped back. The lowest 2 layers and their H are held. For this record DFT relaxed all but the 32 held atoms of the slab's 82 (Si₅₆H₁₆Br₁₀), in a periodic cell of 10.87 by 10.87 Å at 90° (1.18 nm²) that is 27.5 Å high. The cell's sides and the held atoms' places were set beforehand, with our DFT code, another plane-wave PAW code.", "dft": "Plane-wave PAW DFT in VASP 6.6.1, with a cutoff of 500 eV, a 2×2 mesh of k-points shifted from Γ by 0.5 and 0.5 of a step, Gaussian smearing of 0.01 eV and a dipole correction. Each gas is one molecule in a box, at the same cutoff. The PAW datasets are VASP's Br_GW, Cl_h, H_GW and Si, whose projectors are applied in real space on slabs. Structures were converged on r²SCAN+rVV10's own forces, to 0.03 eV/Å unless a doubt says otherwise, by our optimiser, in which a learned potential only chooses the next point. Each energy is then a single point from a fresh start, with its total moment held at a whole number. Where a closed shell on a slab had orbitals that polarise easily, or a narrow gap, a start with opposed moments was tried too, and a triplet if that won, if the gap was narrow or, in r²SCAN+rVV10, if one atom had filled and empty levels close together. A molecule with a small gap was tried at other total moments. Other methods began from r²SCAN+rVV10's moments, and on a slab kept an open shell's total. The lowest state is given, and that search can miss a lower one. The values in HSE06-D3(BJ), rev-vdW-DF2 and RPBE are such single points on r²SCAN+rVV10's structures, and not those methods' own minima or saddles. RPBE has no dispersion term, so can put a state that dispersion binds, as it does a large adsorbed molecule, far too high. Short launches in RPBE start each run, seed its spins, and print the charges of r²SCAN+rVV10's orbitals, which they then hold still. Their energies and forces, of which VASP can warn, aren't used. HSE06's exact exchange is on VASP's coarser grid (PRECFOCK = Fast), which by an estimate puts about 1% of such cases off by 0.02 to 0.05 eV, or over 10% of a small value.", "search": "Paths were searched with the potential PET-MAD (PET-MAD-S 1.6, learned from r²SCAN without spin), with D3(BJ) added. From 2 choices of reacting atoms it relaxed 100 poses with the bonds half made, tried to climb from 9 of them to saddles, and drove the bonds from 26 other starts, and found 1 path. One of the lowest paths was then tried in DFT. A path, or another reaction altogether, may exist. Beside those counts, a second search from 23 new starts, with another learned potential, offered DFT no further path. Paths that begin after some other reaction were refused. That was so for 4 of the first search's tries, so another reaction may come first. Products with no other broken bond were also sought from every side of the bond. In a further try DFT started again from 2 saddles of earlier searches, with the product at any like bond now counting. Of 2 starts, 1 gave the step's new bonds with no other change, and 1 took the etchant to another atom or bond. That gave no whole path that could be used.", "zero_point_terms": "They are harmonic, from the vibrations of 11 atoms at and around the reacting bonds, with all the others held. DFT's are from central differences of 0.03 Å, which soften the turning of an X–H, so that a free H₂'s or HF's reads up to about 200i cm⁻¹. "}, "known_errors": ["Where 17 saddles from the same search were set against experiments, mostly for small molecules on silicon and metals, r²SCAN+rVV10's energy from the gas was off by 0.38 eV on average (70% of their mean size), and too low in 16. Against seven measured activation energies of eliminations from silanes, halodisilanes and germanes in the gas, r²SCAN+rVV10 with zero-point terms was off by 0.18 eV on average (8%), and missed our mark on the changes between like reactions (0.28 eV off, or about 100% of their mean size). On those molecules ωB97M-V (7%) and CCSD(T) (5%) met our marks. The highest step of one atom's removal didn't predict the measured activation energies of eight whole etches of Si and SiO₂, and missed our mark. Three of those, all by halogens or their atoms, had a stage for which no path to a stable product was found, and the other five were off by 0.8 eV on average (about 80%). These checks, and any counts of repeated searches, are from calculations in our DFT code, another code. The quickest 26 of 28 steps that were searched afresh in both codes had the same sort of outcome, though in one a search found only a part of the path. Their r²SCAN+rVV10 barriers and other energies differed by a mean 0.018 eV (under 2%), and by at most 0.05 eV but for two reaction energies (0.13 and 0.28 eV), whose searches probably found different products. The other 2 weren't compared.", "In a random 44 steps with a whole barrier, a harder search from another seed moved that by a mean 0.04 eV (3%), and lowered no highest saddle by over 0.05 eV, but in two it found only a barrier 0.3 or 0.5 eV (5 or 48%) higher. Of eight with a partial or stray path, it lowered one by 1.05 eV (75% of those barriers' mean). Of 11 with no barrier, it gave a saddle in one. ", "Energies are electronic ones, extrapolated to no smearing, with no zero-point, thermal or entropy terms and no spin–orbit coupling. They hold for this slab and coverage, and the slab's size wasn't varied for this case.", "A surface that earlier steps prepared may not be in its lowest form. "], "doubts": ["In this step both of the molecule's halves form new bonds. A step in which one atom is taken and the rest escapes as a radical wasn't searched, and may be easier.", "Some of these results are doubtful; see the notes after them."], "reacting_bonds": {"mechanism_searched": "The reacting Si atom gains Cl, and the Si atom from which it parts gains Cl.", "where_the_product's_search_began": "directly", "bonds_to_form": ["Si49–Cl83", "Si48–Cl84"], "bonds_to_break": ["Cl83–Cl84", "Si49–Si48"]}, "outcome": "No path for this step was found, so the barrier is unknown. The search ended thus: “A fragment took another site first.” The product is the lowest that a separate search with the potential found, relaxed by DFT. That was the first search's, and a lower one was then found. But a freer search for the etchant's first reaction there, which has a record of its own, did find a path on which this bond parts.", "values": [{"quantity": "barrier", "definition": "No path was found.", "eV": null}, {"quantity": "adsorption energy", "definition": "The energy of the adsorbed complex less that of the reactants apart. It's negative where the gas binds, before it reacts. Only places near the reacting sites were searched.", "eV": {"r²SCAN+rVV10": -0.32, "HSE06-D3(BJ)": -0.28, "rev-vdW-DF2": -0.34, "RPBE": 0.05}, "agreement": "The slab's 3 methods with dispersion agree on the sign, and span 0.06 eV, or 19% of r²SCAN+rVV10's value. RPBE, without dispersion, has the opposite sign to r²SCAN+rVV10.", "zero_point_term_to_add_eV": {"r²SCAN+rVV10": 0.01}}, {"quantity": "reaction energy", "definition": "The energy of the surface after the step less that of the reactants apart. It's negative where the step releases energy.", "eV": {"r²SCAN+rVV10": -1.83, "HSE06-D3(BJ)": -1.94, "rev-vdW-DF2": -1.71, "RPBE": -0.3}, "agreement": "The slab's 3 methods with dispersion agree on the sign, and span 0.23 eV, or 13% of r²SCAN+rVV10's value. RPBE, without dispersion, has the same sign as r²SCAN+rVV10.", "zero_point_term_to_add_eV": {"r²SCAN+rVV10": 0.07}}, {"quantity": "reaction energy to the lowest product found", "definition": "The same equation's energy, to the lowest product of a separate search over sites and conformers, which a learned potential proposed and DFT relaxed. No path to that product was calculated. This case's series take this value. Its route or site: directly. In it Si48 is bonded to Cl84, Si33, Si56 and Si36; Si49 is bonded to Cl83, Br81, Br73, Si41 and Br82; Cl83 is bonded to Si49; Cl84 is bonded to Si48.", "eV": {"r²SCAN+rVV10": -2.47, "HSE06-D3(BJ)": -2.4, "rev-vdW-DF2": -2.26, "RPBE": -1.09}, "agreement": "The slab's 3 methods with dispersion agree on the sign, and span 0.21 eV, or 9% of r²SCAN+rVV10's value. RPBE, without dispersion, has the same sign as r²SCAN+rVV10."}], "states": {"about": "All of these are r²SCAN+rVV10's, unless a key names another method. An atom's number is its place in the cell, and a bonded neighbour is any atom within about 1.3 times the sum of the covalent radii, which at a saddle can be a mere contact. Energies count from the surface before the step, with any arriving gas far away. A slab's gap and edges are those of the whole thin slab at its k-points, surface states and underside included, so they aren't the material's own. Those points omit Γ, so they can overstate even the slab's gap, and serve only to compare states. Where a molecule has no bound empty level, its LUMO is a state of its box. The dipole is the whole cell's, and is positive where its positive end is on top. Bader's charges are left out where their basins were doubtful, and on a slab with covalent bonds between like atoms, where their signs can mislead. Hirshfeld's are on another scale, and are usually several times smaller. ", "in_order": [{"state": "the surface before the step", "is": "a minimum", "lengths_Å": {"Si49–Si48": 2.4}, "bonded_neighbours_Å": {"Si48": "Si36 2.35, Si56 2.37, Si33 2.39, Si49 2.40", "Si49": "Br81 2.32, Br73 2.36, Br82 2.54, Si48 2.40, Si41 2.44"}, "hirshfeld_charges_e": {"Si48": -0.03, "Si49": 0.15}, "gap_eV": {"r²SCAN+rVV10": 1.41, "HSE06-D3(BJ)": 1.85}, "band_edges_from_the_vacuum_eV": {"r²SCAN+rVV10": {"highest_filled": -5.82, "lowest_empty": -4.41}, "HSE06-D3(BJ)": {"highest_filled": -6.13, "lowest_empty": -4.28}}, "dipole_e_Å": -0.46}, {"state": "the arriving gas", "is": "a molecule of Cl₂", "lengths_Å": {"Cl83–Cl84": 1.99}, "bonded_neighbours_Å": {"Cl83": "Cl84 1.99", "Cl84": "Cl83 1.99"}, "hirshfeld_charges_e": {"Cl83": 0.0, "Cl84": 0.0}, "homo_lumo_gap_eV": {"r²SCAN+rVV10": 3.5, "HSE06-D3(BJ)": 4.8}}, {"state": "the adsorbed complex", "is": "a minimum off the path, the lowest that was found with the gas whole, which may lie at another site", "energy_eV": -0.32, "lengths_Å": {"Cl83–Cl84": 2.03, "Cl84–Br81": 2.98, "Cl84–Br82": 3.52}, "bonded_neighbours_Å": {"Br81": "Si49 2.36", "Br82": "Si52 2.31, Si49 2.50", "Cl83": "Cl84 2.03", "Cl84": "Cl83 2.03"}, "hirshfeld_charges_e": {"Br81": -0.1, "Br82": 0.09, "Cl83": -0.05, "Cl84": -0.03}, "gap_eV": {"r²SCAN+rVV10": 1.42, "HSE06-D3(BJ)": 1.86}, "dipole_e_Å": -0.64}, {"state": "the surface after the step", "is": "a minimum", "energy_eV": -1.83, "lengths_Å": {"Si49–Cl83": 2.04, "Si48–Cl84": 2.15, "Cl83–Cl84": 3.44, "Si49–Si48": 4.06}, "bonded_neighbours_Å": {"Si48": "Cl84 2.15, Si56 2.30, Si36 2.31, Si33 2.35", "Si49": "Cl83 2.04, Br81 2.21, Br73 2.22, Si41 2.39", "Cl83": "Si49 2.04", "Cl84": "Si48 2.15"}, "hirshfeld_charges_e": {"Si48": 0.07, "Si49": 0.19, "Cl83": -0.09, "Cl84": -0.01}, "gap_eV": {"r²SCAN+rVV10": 1.56, "HSE06-D3(BJ)": 2.01}, "band_edges_from_the_vacuum_eV": {"r²SCAN+rVV10": {"highest_filled": -5.91, "lowest_empty": -4.35}, "HSE06-D3(BJ)": {"highest_filled": -6.23, "lowest_empty": -4.22}}, "dipole_e_Å": -0.46, "other_bonds_since_the_reactants": "Si49–Br82 parted"}]}, "structures": {"about": "Positions in Å of the reacting groups and the atoms that hold them, with the vacuum along +z. The minima and saddles are r²SCAN+rVV10's. The slab is periodic in its plane, so two bonded atoms may be printed a cell apart.", "the surface before the step": "Si33 0.01 5.40 12.49; Si36 2.73 2.76 12.22; Si41 4.03 6.78 13.87; Si48 1.46 3.99 13.77; Si49 2.51 5.51 15.29; Si56 0.58 2.12 14.95; Br73 0.29 5.50 16.07; Br81 3.11 6.60 17.25; Br82 3.90 3.67 16.36", "the surface after the step": "Si33 0.03 5.54 12.44; Si36 2.69 2.66 12.09; Si41 4.21 6.90 13.98; Si48 1.34 3.90 13.50; Si49 2.97 6.65 16.00; Si56 0.33 2.28 14.79; Br73 0.83 6.07 15.83; Br81 2.93 8.79 16.56; Br82 5.36 3.46 16.98; Cl83 3.49 5.83 17.80; Cl84 2.99 4.12 14.86"}, "notes_on_the_results": {"doubts": ["The layer is crowded, with a Br of the reacting atom 3.16 Å from another atom's, and the energies include that strain or its relief.", "By the surface after the step, Si49–Br82 parted too. The equation doesn't show that, and the energies include it.", "Before the step Br82 bridges the reacting atom and another, which the site's formula doesn't show."]}, "run_times": ["search for the lowest product with the learned potential PET-MAD and D3(BJ), 2 runs (82 to 84 atoms): 222 to 259 s each on 16 vCPUs (AMD EPYC).", "relaxations with the learned potential PET-MAD and D3(BJ) (82 atoms): 202 s on 8 vCPUs (AMD EPYC).", "search for the step's paths with the learned potential PET-MAD and D3(BJ), 2 runs (84 atoms): 1,524 to 4,145 s each on 16 vCPUs (AMD EPYC, Intel Xeon).", "starts for a second search with the learned potential PET-MAD and D3(BJ), 2 runs (84 atoms): 177 to 232 s each on 8 vCPUs (AMD EPYC, Intel Xeon).", "searches for saddles and their ends with a learned potential, and not DFT, 2 runs (84 atoms): 150 to 278 s each on one shared H100.", "single points of a molecule or a capped cluster in HSE06-D3(BJ), ωB97M-V, r²SCAN+rVV10, in a triple-zeta basis, in PySCF, 4 runs (27 to 29 atoms): 439 to 599 s each on 16 vCPUs (AMD EPYC, Intel Xeon).", "single points of a molecule or a capped cluster in HSE06-D3(BJ), ωB97M-V, r²SCAN+rVV10, in a triple-zeta basis, in PySCF (2 atoms): 11 s on 8 vCPUs (Intel Xeon).", "search for open lines to the bond with the learned potential PET-MAD and D3(BJ) (84 atoms): 274 s on 16 vCPUs (Intel Xeon).", "first guesses at the step's saddles with the learned potential PET-MAD and D3(BJ) (84 atoms): 218 s on 16 vCPUs (AMD EPYC).", "relaxations with a learned potential, and not DFT (84 atoms): 17 s on one shared H100.", "checks of the proposed structures with the learned potential PET-MAD and D3(BJ) (84 atoms): 15 s on 8 vCPUs (Intel Xeon).", "search for an intact product with the learned potential PET-MAD and D3(BJ) (84 atoms): 327 s on 16 vCPUs (AMD EPYC)."]}